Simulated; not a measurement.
{"formula": "TlNO2", "space_group": "P3_121", "property": "electronic permittivity and Born charges", "method": {"name": "HSE06 perturbation theory, with the ions held, on the structure from r²SCAN", "program": "dft", "known_error": "In our tests of HSE06 on 19 crystals without moments, the electronic permittivity was typically 2% from the measured one, and at worst 35% too low."}, "notes": ["The indices and the reflectance, at normal incidence, hold well below the gap and above the vibrations, and the polarisability is by Clausius and Mossotti's relation. A single permittivity is a mean over directions, and the single index and the reflectance follow from the mean electronic permittivity. The principal indices are listed lowest first, and the birefringence is their spread.", "Tensors have x along a and y in the plane of a and b, and a Born tensor is that of the atom at its site's listed position, with a row for each direction of the field.", "The structure's stability wasn't tested in HSE06.", "The values leave out spin–orbit coupling.", "The remaining notes are on the crystal's structure and ground state.", "The gap in r²SCAN is typically 20 to 30% too narrow, by our tests."], "structure": {"cell": {"a": 5.564, "c": 7.343}, "sites": [["Tl", "3a", 0.2953, 0, "1/3"], ["N", "3b", 0.3103, 0, "5/6"], ["O", "6c", 0.123, 0.4933, 0.0475]], "relaxed_in": "r²SCAN", "starting_structure": "a calculated one from the Materials Project"}, "values": {"electronic_permittivity": 3.72, "refractive_index": 1.93, "principal_refractive_indices": [1.912, 1.912, 1.965], "birefringence": 0.053, "reflectance_below_the_gap": 0.101, "electronic_polarisability_Å3_per_formula_unit": 7.46, "electronic_permittivity_tensor": [[3.65, 0, 0], [0, 3.65, 0], [0, 0, 3.86]], "born_charges_e": [{"site": "Tl", "mean": 1.85, "tensor": [[1.82, 0, 0], [0, 1.89, 0.11], [0, -0.14, 1.84]]}, {"site": "N", "mean": 1.04, "tensor": [[0.14, 0, 0], [0, 0.78, 1.84], [0, 1.82, 2.19]]}, {"site": "O", "mean": -1.44, "tensor": [[-1.11, -0.71, 0.72], [-0.09, -1.21, 0.38], [0.25, 1.13, -2.01]]}]}, "ground_state": {"method": "r²SCAN", "program": "dft", "energy_above_hull_meV_per_atom": 143, "magnetic_order": "none"}, "run_times": {"this_property": ["HSE06 single point (12 atoms, 36 k-points): 14 s on 16 vCPUs (AMD EPYC).", "HSE06 DFPT permittivity and Born charges with their ground state (12 atoms, 36 k-points, further k-points of its own for the field's response): 44 s on 16 vCPUs (AMD EPYC).", "Together these used 15 vCPU-minutes."]}}